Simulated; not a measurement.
{"formula": "LaZnGa", "space_group": "P6_3/mmc", "property": "phonon spectrum", "method": {"name": "harmonic phonons by finite displacements in r²SCAN", "program": "Our DFT code for the forces and phonopy 4.13 for the interpolation, with our own scripts for the force constants and sums", "known_error": "In our tests of r²SCAN, 11 of 136 crystals with a measured structure had an imaginary mode, and in 7 crystals whose lowest mode was at 20i to 73i cm⁻¹, VASP's lay within 9 cm⁻¹ of it."}, "notes": ["The force constants are from frozen waves at 8 distinct wavevectors, on a superlattice that is at least 16 Å across.", "The electrons are smeared by 0.15 eV, which weakens any anomaly that comes from the Fermi surface.", "The zone's boundary is listed only where a wave doubles the cell.", "In a metal an imaginary mode can depend on the functional: in our test on a compound without moments, one of about 70i cm⁻¹ in r²SCAN was a real 75 in PBEsol.", "The k-points can move a metal's low modes far: in our tests a denser mesh raised one by half in one metal, and made a large imaginary one real in another.", "The dispersion's lines are in the reciprocal axes of the conventional cell, and run from Γ up to the wave that doubles the primitive cell. A point with * is interpolated, which is least sure for the lowest branches, and can make a real mode imaginary.", "A negative frequency is an imaginary one.", "The remaining notes are on the crystal's structure and ground state.", "A real form can lie above another if it is made at high pressure or temperature. DFT can also misrank two forms, as r²SCAN puts rutile above anatase, and hcp Co above bcc."], "caution": "Some of these results are doubtful; see the notes after them.", "values": {"has_imaginary_modes": true, "most_imaginary_frequency_cm-1": -109, "most_imaginary_at": "Γ", "highest_frequency_cm-1": 200, "optical_frequencies_at_gamma_cm-1": [-109, 74, 84, 84, 93, 93, 101, 106, 124, 124, 129, 186, 186, 192, 192], "frequencies_at_zone_boundary_cm-1": {"M": [-25, 27, 81, 83, 83, 87, 88, 94, 98, 106, 107, 117, 149, 160, 165, 177, 184, 194], "L": [45, 45, 64, 64, 82, 82, 89, 89, 106, 106, 107, 107, 155, 155, 172, 172, 191, 191], "A": [52, 52, 53, 53, 53, 53, 88, 88, 115, 115, 115, 115, 120, 120, 192, 192, 192, 192]}, "dispersion_cm-1": {"(ζ, 0, 0)": {"ζ = 0": [-109, 0, 0, 0, 74, 84, 84, 93, 93, 101, 106, 124, 124, 129, 186, 186, 192, 192], "ζ = 1/8*": [-96, 29, 30, 48, 55, 86, 96, 96, 96, 99, 107, 123, 125, 129, 185, 186, 192, 193], "ζ = 1/4": [-66, 34, 55, 56, 85, 88, 96, 96, 97, 101, 112, 120, 127, 136, 184, 184, 188, 194], "ζ = 3/8*": [-37, 28, 73, 75, 86, 88, 92, 94, 100, 104, 113, 116, 140, 146, 178, 180, 184, 194], "ζ = 1/2": [-25, 27, 81, 83, 83, 87, 88, 94, 98, 106, 107, 117, 149, 160, 165, 177, 184, 194]}, "(ζ, ζ, 0)": {"ζ = 0": [-109, 0, 0, 0, 74, 84, 84, 93, 93, 101, 106, 124, 124, 129, 186, 186, 192, 192], "ζ = 1/6*": [-57, 27, 61, 62, 92, 94, 94, 95, 95, 109, 113, 121, 125, 136, 180, 185, 188, 194], "ζ = 1/4": [-31, 11, 76, 78, 84, 91, 93, 95, 104, 115, 117, 120, 142, 144, 167, 171, 191, 196], "ζ = 1/3*": [-19, -19, 80, 81, 84, 84, 93, 93, 112, 112, 120, 121, 154, 154, 156, 156, 189, 200], "ζ = 1/2": [-25, 27, 81, 83, 83, 87, 88, 94, 98, 106, 107, 117, 149, 160, 165, 177, 184, 194]}, "(0, 0, ζ)": {"ζ = 0": [-109, 0, 0, 0, 74, 84, 84, 93, 93, 101, 106, 124, 124, 129, 186, 186, 192, 192], "ζ = 1/8*": [-99, 15, 15, 17, 73, 80, 80, 97, 97, 102, 107, 124, 124, 129, 187, 187, 192, 192], "ζ = 1/4*": [-68, 29, 29, 33, 68, 72, 72, 104, 104, 107, 108, 122, 122, 128, 188, 188, 193, 193], "ζ = 3/8*": [34, 42, 42, 53, 60, 63, 63, 104, 110, 110, 113, 119, 119, 126, 190, 190, 193, 193], "ζ = 1/2": [52, 52, 53, 53, 53, 53, 88, 88, 115, 115, 115, 115, 120, 120, 192, 192, 192, 192]}}, "density_of_states": {"bin_width_cm-1": 10, "percent_of_modes": [0, 1, 3, 2, 2, 3, 4, 5, 12, 11, 9, 10, 4, 2, 4, 2, 2, 4, 7, 9], "percent_imaginary": 2.9}, "mean_frequency_cm-1": null, "zero_point_energy_meV_per_atom": null, "vibrational_entropy_J_per_K_mol_atoms": null, "isochoric_heat_capacity_J_per_K_mol_atoms": null}, "structure": {"cell": {"a": 4.493, "c": 8.049}, "sites": [["La", "2a", 0, 0, 0], ["Zn", "2c", "1/3", "2/3", 0.25], ["Ga", "2d", "1/3", "2/3", 0.75]], "relaxed_in": "r²SCAN", "starting_structure": "a calculated one from the Materials Project"}, "ground_state": {"method": "r²SCAN", "program": "our DFT code", "energy_above_hull_meV_per_atom": 24, "magnetic_order": "none"}, "notes_on_the_results": {"notes": ["The imaginary modes weren't calculated again with more k-points, although too few can make one where the bands are steep.", "There are imaginary modes at 4 of the 8 wavevectors that were calculated. The lowest calculated mode is 109i cm⁻¹ at Γ. It has 57% of its kinetic energy on Ga and 43% on Zn, and moves the atoms mostly along c. Ga moves furthest. So the crystal, as calculated, would distort at 0 K, unless zero-point motion prevents it. Heat can make such a structure stable, which harmonic phonons can't show.", "The sums over the modes don't count as values, since they need every mode to be real. With every imaginary mode, which is 2.9% of all, taken as a real one of the same size, the sums over the zone give a mean frequency of 111 cm⁻¹, a zero-point energy of 20.7 meV per atom, and at 298 K an entropy of 44.1 and a heat capacity of 24.2 J/(K·mol of atoms).", "The remaining notes are on the crystal's structure and ground state.", "The crystal lies 24 meV per atom above another structure of this formula, one built by analogy with a form of ErZnGa, in space group P6_3mc."]}, "run_times": {"this_property": ["Our DFT code, r²SCAN single point (6 atoms, 864 k-points): 12 s on 4 vCPUs (AMD EPYC).", "Our DFT code, r²SCAN single point, 27 runs: from 18 s (6 atoms, 864 k-points) to 2.3 min (24 atoms, 216 k-points) on 16 vCPUs, summing to 32 min.", "phonopy, phonon spectrum and thermal properties from given force constants (6 atoms): 2 s on 4 vCPUs (AMD EPYC).", "phonopy, phonon density of states from given force constants (6 atoms): 2 s on 4 vCPUs (AMD EPYC).", "phonopy, phonon dispersion from given force constants (6 atoms): 1 s on 4 vCPUs (AMD EPYC).", "Together these used 8.5 vCPU-hours."]}}